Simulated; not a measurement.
{"formula": "Mn3VSe4", "space_group": "Cmm2", "property": "relaxed structure and formation energy", "method": {"name": "r²SCAN+rVV10", "program": "dft", "known_error": "On compounds with a large volume per atom in our tests, it missed measured formation enthalpies by 0.06 eV per atom and volumes by 1.7% on average. Its competing phases and elements may have used any of our builds. Put on one zero, their energies agreed within 0.13 meV per atom in nine of ten, but about one magnetic run in fifty ended in another state."}, "notes": ["A learned potential took the relaxation's first steps, and DFT finished it. No distortion of lower symmetry was looked for, except any that an order of spins or orbitals brings, so the crystal may be unstable against one.", "In our tests the cohesive energies of 22 transition metals missed by 0.4 eV per atom on average, and a compound carries its elements' errors in proportion.", "A label such as Mn1 counts that element's sites, in the structure's order.", "The formation energy is relative to antiferromagnetic δ-Mn (lower in r²SCAN+rVV10 than its usual form), bcc V and trigonal Se.", "Its gap is called direct or indirect in the zone of the magnetic cell, which is twice as large as the crystal's primitive cell and folds its bands.", "Without a U, the gap in r²SCAN+rVV10 of a compound with moments on an open d shell can be several times too narrow.", "r²SCAN+rVV10 can choose the wrong magnetic order, or give one to a crystal that really has none."], "structure": {"cell": {"a": 8.12, "b": 8.454, "c": 5.735}, "sites": [["Mn", "2a", 0, 0, 0], ["Mn", "4c", 0.25, 0.25, 0.4669], ["V", "2a", 0, 0, 0.4807], ["Se", "4d", 0.2578, 0, 0.2345], ["Se", "4e", 0, 0.2395, 0.7281]], "relaxed_in": "r²SCAN+rVV10", "before_relaxation": {"source": "a calculated one from the Alexandria database", "space_group": "P-43m", "cell": {"a": 5.867}, "sites": [["Mn", "3c", 0, 0.5, 0.5], ["V", "1b", 0.5, 0.5, 0.5], ["Se", "4e", 0.2581, 0.2581, 0.2581]]}}, "values": {"formation_energy_eV_per_atom": -0.796, "cohesive_energy_eV_per_atom": 4.06, "band_gap_eV": 0.68, "gap_is_direct": true, "least_direct_gap_eV": 0.68, "density_g_per_cm3": 4.48, "volume_Å3_per_atom": 24.6, "magnetic_order": "antiferromagnetic", "kind_of_order_is_decided_in_this_method": true, "net_moment_μB_per_formula_unit": 0.0, "dimensions_of_bonding": 3, "is_polar": true, "nearest_neighbours_Å": {"V–Se": 2.47, "Mn–Se": 2.49}, "neighbours": {"Mn1": "4 Se (2 at 2.49 and 2 at 2.56 Å) and 2 V at 2.76 and 2.98 Å [MnSe₄ tetrahedron, angles 105 to 115°]", "Mn2": "4 Se (2 at 2.50 and 2 at 2.52 Å) and 2 V at 2.93 Å [MnSe₄ tetrahedron, angles 107 to 116°]", "V": "4 Se (2 at 2.47 and 2 at 2.53 Å) and 6 Mn (1 at 2.76, 4 at 2.93 and 1 at 2.98 Å) [VSe₄ tetrahedron]", "Se1": "3 Mn (1 at 2.49 and 2 at 2.50 Å) and 1 V at 2.53 Å", "Se2": "1 V at 2.47 Å and 3 Mn (2 at 2.52 and 1 at 2.56 Å)"}, "shortest_distances_of_other_pairs_Å": {"Mn–Mn": 3.97}}, "notes_on_the_results": {"notes": ["The crystal's relaxation began in space group P-43m with 8 atoms in the primitive cell, and didn't keep that symmetry.", "No energy above the hull was calculated in this method.", "The d electrons can settle in several states here, and a plain start needn't reach the lowest. So after a first relaxation and search of the magnetic orders, the DFT code searched for it, on coarse settings and with no symmetry imposed. The r²SCAN+rVV10 structure and order were then found again, starting from that search's orbitals. A lower state may still exist, as in a larger cell. Each search of the orbitals was also tried with a negligible U, of 10⁻⁶ eV, which can change where it ends. The crystal isn't compared with competing phases, since their orbitals weren't searched in that way."]}, "run_times": {"relaxation_and_ground_state": ["The learned potential PET-OMat, first guess at the structure, which DFT may not use (8 atoms): 11 s on 4 vCPUs (AMD EPYC).", "r²SCAN+rVV10 single point, 18 runs (spin-polarised): from 30 s (8 atoms, 54 k-points) to 9.0 min (16 atoms, 50 k-points) on 4 vCPUs, summing to 45 min.", "r²SCAN+rVV10 single point (8 atoms, 5×5×5 k-mesh, spin-polarised): 51 s on 8 vCPUs (Intel Xeon).", "r²SCAN+rVV10 single point (16 atoms, 64 k-points, spin-polarised, light settings): 5.3 min on 16 vCPUs (Intel Xeon).", "r²SCAN+rVV10 relaxation, 2 runs (spin-polarised): 17 s (8 atoms, 256 k-points, 5 steps) and 28 s (16 atoms, 4×4×4 k-mesh, 6 steps) on 16 vCPUs (AMD EPYC).", "r²SCAN+rVV10 single point, 4 runs (8 atoms, spin-polarised): from 13 s to 27 s (both of those: 256 k-points, light settings) on 4 vCPUs (AMD EPYC), summing to 80 s.", "r²SCAN+rVV10 single point, 2 runs (16 atoms, spin-polarised): 16 s (100 k-points) and 18 s (128 k-points, light settings) on 16 vCPUs (AMD EPYC).", "r²SCAN+rVV10 search for the lowest filling of the orbitals, 2 runs (8 atoms, 3×3×3 k-mesh, spin-polarised, light settings): 29 to 43 s each on 8 vCPUs (Intel Xeon).", "r²SCAN+rVV10 search for the lowest filling of the orbitals, 4 runs (spin-polarised, light settings): from 55 s to 76 s (both of those: 16 atoms, 9 k-points) on 4 vCPUs (Intel Xeon), summing to 4.2 min.", "r²SCAN+rVV10 relaxation, 3 runs (spin-polarised): from 6.3 min (8 atoms, 108 k-points, 9 steps) to 28 min (16 atoms, 50 k-points, 6 steps) on 4 vCPUs (Intel Xeon), summing to 56 min.", "r²SCAN+rVV10 relaxation (16 atoms, 128 k-points, spin-polarised, 2 steps): 11 min on 16 vCPUs (Intel Xeon).", "r²SCAN+rVV10 single point, with its SCF unconverged (16 atoms, 64 k-points, spin-polarised, light settings): 24 min on 4 vCPUs (Intel Xeon).", "r²SCAN+rVV10 single point with band energies (16 atoms, 128 k-points, bands at 108 k-points, spin-polarised): 9.3 min on 16 vCPUs (Intel Xeon).", "r²SCAN+rVV10 single point with band energies, 2 runs (16 atoms, 128 k-points, spin-polarised): 27 min (bands at 15 k-points) and 42 min (bands at 25 k-points) on 4 vCPUs (Intel Xeon).", "Together these used 21 vCPU-hours."]}}